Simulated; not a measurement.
{"formula": "KNa2Hg4", "space_group": "I4/mmm", "property": "orbital make-up of the electronic states", "method": {"name": "r²SCAN, with Löwdin's projections of the states", "program": "our DFT code", "known_error": "In our tests on 61 crystals, our DFT code and VASP agreed within 0.05 eV on a centre and 1 point on a share nine times in ten, but another choice of orbitals often changes a share by 10 to 60% of itself, and typically moves a centre by 0.1 eV, or by 0.3 for an early metal's d and 0.7 for a metal's p."}, "notes": ["Our DFT code projects the states on free atoms' orbitals, made orthogonal by Löwdin's method, and our own script averages over energy, so counts and shares are approximate.", "A shell's centre is the mean energy of the middle 80% of its filled states, over all its element's atoms, and its marks are the means around their 10% and 90% points. Its count includes its share of the bonds, so a formally empty shell has one too.", "Energies are from the Fermi level, and states are counted down to −17 eV. A shell may have gaps between its marks, so its centre is a mean and needn't be a level. Weight in a distant band can pull a mark far out, and the centre too.", "Densities of states are of both spins, and are converged to about 5%, except beside narrow peaks and in dips. Those at the Fermi level are averaged over about 0.1 eV, so beside a steep edge they take in its tail.", "The empty d shell of K isn't projected on, though those of Ca, Sr and Ba are. So the other atoms' figures take in part of that weight, and can read up to about a fifth higher than they would beside one of those three.", "These states are calculated without spin–orbit coupling, which would split Hg 5d."], "caution": "Some of these results are doubtful; see the notes after them.", "values": {"filled_shells": {"K 3p": {"electrons_per_atom": 6.0, "centre_eV": -15.39, "lower_mark_eV": -15.4, "upper_mark_eV": -15.3}, "Hg 5d": {"electrons_per_atom": 10.0, "centre_eV": -7.57, "lower_mark_eV": -8.1, "upper_mark_eV": -7.0}}, "states_at_the_fermi_level_per_eV_per_atom": 0.37, "mean_states_per_eV_per_atom_in_ranges_from_the_fermi_level": {"−1.5 to 0 eV": 0.27, "−0.3 to 0 eV": 0.33, "0 to 0.3 eV": 0.46, "0 to 1.5 eV": 0.42}, "shares_at_the_fermi_level_percent": {"Hg 5d": 1, "the rest": 99}, "states_at_the_fermi_level_per_eV_per_atom_of_its_element": {"Hg 5d": 0.005}}, "structure": {"cell": {"a": 7.9, "c": 6.276}, "sites": [["K", "2a", 0, 0, 0], ["Na", "4d", 0, 0.5, 0.25], ["Hg", "8h", 0.3099, 0.3099, 0]], "relaxed_in": "r²SCAN", "starting_structure": "a calculated one from the Alexandria database"}, "ground_state": {"method": "r²SCAN", "program": "our DFT code", "energy_above_hull_meV_per_atom": 0, "magnetic_order": "none"}, "notes_on_the_results": {"notes": ["Within 1.5 eV of the Fermi level the density of states, per eV and atom and averaged over about 0.1 eV, is highest (0.54) at +0.30 eV. Within 1.5 eV of the Fermi level it is lowest (0.17) at the lower end of that range.", "The rest of the states lies in shells that aren't named, such as most elements' outer s, or in no orbital, as between the atoms. At the Fermi level it is so large that the named shells are a poor description. Most metals' empty p shells aren't projected on, so their neighbours' counts and shares take in part of that weight."]}, "run_times": {"this_property": ["Our DFT code, r²SCAN single point with density of states (7 atoms, 7×7×7 k-mesh, 14×14×14 k-mesh for the density of states): 18 s on 16 vCPUs (Intel Xeon)."]}}